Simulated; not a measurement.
{"formula": "Ba6Co11Ga2O26", "space_group": "P-3m1", "property": "a calculation that gave no result", "of": {"calculation": "a calculation of field gradients", "settings": {"element": "Ga", "spin_orbit": false}}, "method": {"name": "a calculation of field gradients, for the crystal as relaxed in r²SCAN+U (U = 2.3 eV on Co)", "program": "dft"}, "notes": ["The remaining notes are on the crystal's structure and ground state.", "In our tests on oxides, the gap in r²SCAN with a U missed measured ones by 0.5 eV on average, and was about as often too wide as too narrow.", "r²SCAN+U can choose the wrong magnetic order, or give one to a crystal that really has none."], "caution": "The crystal's structure or ground state is in some doubt; see the notes after the results.", "structure": {"cell": {"a": 5.673, "c": 18.948}, "sites": [["Ba", "2c", 0, 0, 0.1933], ["Ba", "2d", "1/3", "2/3", 0.331], ["Ba", "2d", "1/3", "2/3", 0.5533], ["Co", "1a", 0, 0, 0], ["Co", "1b", 0, 0, 0.5], ["Co", "2c", 0, 0, 0.3714], ["Co", "2d", "1/3", "2/3", 0.7302], ["Co", "2d", "1/3", "2/3", 0.878], ["Co", "3e", 0.5, 0, 0], ["Ga", "2d", "1/3", "2/3", 0.15], ["O", "2d", "1/3", "2/3", 0.0518], ["O", "6i", 0.1478, 0.8522, 0.4349], ["O", "6i", 0.1617, 0.8383, 0.6866], ["O", "6i", 0.1807, 0.8193, 0.9433], ["O", "6i", 0.4903, 0.5097, 0.8163]], "relaxed_in": "r²SCAN+U (U = 2.3 eV on Co)", "starting_structure": "a calculated one from the Alexandria database"}, "ground_state": {"method": "r²SCAN+U", "program": "dft", "energy_above_hull_meV_per_atom": 18, "magnetic_order": "ferrimagnetic", "kind_of_order_is_decided_in_this_method": false}, "notes_on_the_results": {"notes": ["The electrons settled in another state when they were calculated again.", "The remaining notes are on the crystal's structure and ground state.", "The magnetic order is undecided, since the lowest states are too close to rank with confidence."]}, "run_times": {"this_calculation": ["r²SCAN+U single point with electric field gradients, 2 runs (45 atoms, 98 k-points, spin-polarised): 7.8 to 15 min each on 32 vCPUs.", "r²SCAN+U single point with electric field gradients (45 atoms, 98 k-points, spin-polarised): 6.5 min on 16 vCPUs (Intel Xeon).", "Together these used 14 vCPU-hours."]}}